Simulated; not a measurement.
{"formula": "BaCuBi", "space_group": "P6_3/mmc", "property": "band gap", "method": {"name": "HSE06, without phonons or spin–orbit coupling, but for the values that name the coupling", "program": "dft", "known_error": "In our tests on 80 compounds of Cu or Ag, HSE06 missed the measured gap by 0.35 eV on average, and was usually too narrow."}, "notes": ["The change that spin–orbit coupling makes to the gap is from HSE06 made self-consistent with it."], "caution": "Some of these results are doubtful; see the notes after them.", "structure": {"cell": {"a": 4.691, "c": 9.525}, "sites": [["Ba", "2a", 0, 0, 0], ["Cu", "2c", "1/3", "2/3", 0.25], ["Bi", "2d", "1/3", "2/3", 0.75]], "relaxed_in": "r²SCAN+rVV10", "starting_structure": "a measured one from the Crystallography Open Database"}, "values": {"band_gap_eV": 0.24, "gap_type": "indirect", "valence_top_at": "Γ", "conduction_bottom_at": "M", "least_direct_gap_eV": 0.31, "least_direct_gap_at": "Γ", "band_gap_with_spin_orbit_eV": 0.0}, "ground_state": {"method": "r²SCAN+rVV10", "program": "dft", "energy_above_hull_meV_per_atom": 62, "band_gap_eV": 0.0, "band_gap_with_spin_orbit_eV": 0.0, "magnetic_order": "none"}, "notes_on_the_results": {"notes": ["With the coupling, any gap is under 0.05 eV.", "The remaining notes are on the crystal's structure and ground state.", "The ground state's bands, in r²SCAN+rVV10, touch or overlap only slightly, and that functional can close a real gap.", "Spin–orbit coupling takes the ground state's density of states at the Fermi level from 0.04 to 0.08 per eV per atom."]}, "run_times": {"this_property": ["HSE06 single point (6 atoms, 108 k-points): 27 s on 16 vCPUs (AMD EPYC).", "HSE06 single point with band energies, 2 runs (6 atoms, 108 k-points, bands at 3 k-points): 43 to 58 s each on 16 vCPUs (AMD EPYC).", "HSE06+SOC single point (6 atoms, 108 k-points): 1.9 min on 16 vCPUs (AMD EPYC).", "Together these used 64 vCPU-minutes."]}}